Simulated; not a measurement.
{"formula": "C12H9ClN2O4", "space_group": "P-1", "property": "Bader charges", "method": {"name": "r²SCAN+rVV10, with Bader's analysis of the density", "program": "our DFT code", "known_error": "In our tests on over 100 crystals, our DFT code's and VASP's mean charges of an element differed by 0.01 e in the median, and by about 0.3 e at most, in perchlorates, where our DFT code's match a calculation with all the electrons."}, "notes": ["Sites are numbered by element in the order of the structure's list, and are given only where an element's atoms differ by 0.05 e or more.", "A Bader charge is not an oxidation state: in a salt it's usually smaller, and in an alloy it also counts how the atoms share the space.", "Our own script averages the atoms' charges, and gives any maximum of the density on a bond between two like atoms of a non-metal or metalloid to those atoms.", "The remaining notes are on the crystal's structure and ground state.", "In a crystal of molecules, the gap in r²SCAN+rVV10 was typically 35 to 45% narrower than by G₀W₀ in our tests."], "structure": {"cell": {"a": 5.721, "b": 9.435, "c": 10.339, "alpha": 93.04, "beta": 101.41, "gamma": 97.31}, "sites": [["C", "2i", -0.0031, 0.155, 0.2242], ["C", "2i", 0.0062, 0.1658, 0.3623], ["C", "2i", 0.1888, 0.9078, 0.5933], ["C", "2i", 0.1923, 0.2312, 0.1777], ["C", "2i", 0.2071, 0.2477, 0.4504], ["C", "2i", 0.366, 0.9886, 0.8192], ["C", "2i", 0.375, 0.9853, 0.6842], ["C", "2i", 0.3662, 0.292, -0.0043], ["C", "2i", 0.3904, 0.3112, 0.2661], ["C", "2i", 0.3929, 0.3175, 0.4043], ["C", "2i", 0.42, 0.6209, 0.7865], ["C", "2i", 0.4303, 0.6329, 0.9211], ["H", "2i", 0.039, 0.1742, -0.0174], ["H", "2i", 0.1885, 0.9006, 0.4882], ["H", "2i", 0.2085, 0.2535, 0.5553], ["H", "2i", 0.2652, 0.5592, 0.7202], ["H", "2i", 0.2847, 0.584, 0.9636], ["H", "2i", 0.3419, 0.2829, 0.8891], ["H", "2i", 0.5147, 0.0482, 0.8918], ["H", "2i", 0.4524, 0.6227, 0.5284], ["H", "2i", 0.5297, 0.0434, 0.6554], ["O", "2i", 0.0742, 0.5634, 0.1346], ["O", "2i", 0.092, 0.6177, 0.3629], ["O", "2i", 0.1055, 0.8052, 0.2194], ["O", "2i", 0.4379, 0.6771, 0.2724], ["N", "2i", 0.1859, 0.9214, 0.8652], ["N", "2i", 0.1882, 0.2272, 0.0462], ["Cl", "2i", 0.1777, 0.6648, 0.2478]], "relaxed_in": "r²SCAN+rVV10", "starting_structure": "a measured one from the Crystallography Open Database"}, "values": {"mean_charges_e": {"C": 0.17, "H": 0.16, "O": -1.05, "N": -1.32, "Cl": 3.29}, "charges_of_unlike_sites_e": {"C1": 0.57, "C2": -0.01, "C3": -0.03, "C4": 0.47, "C5": -0.01, "C6": 0.58, "C7": -0.02, "C8": 0.5, "C9": 0.03, "C10": -0.01, "C11": -0.01, "C12": 0.03, "H1": 0.52, "H2": 0.09, "H3": 0.12, "H4": 0.13, "H5": 0.15, "H6": 0.17, "H7": 0.08, "H8": 0.11, "H9": 0.1, "N1": -1.3, "N2": -1.35}, "mean_basin_volumes_Å3": {"C": 9.9, "H": 5.5, "O": 16.7, "N": 14.3, "Cl": 5.5}}, "ground_state": {"method": "r²SCAN+rVV10", "program": "our DFT code", "energy_above_hull_meV_per_atom": 510, "magnetic_order": "none"}, "notes_on_the_results": {"notes": ["The remaining notes are on the crystal's structure and ground state.", "Its volume ends 7% smaller than in the measured structure from which it began. The calculation leaves out thermal and zero-point expansion."]}, "run_times": {"this_property": ["Our DFT code, r²SCAN+rVV10 single point with Bader charges (56 atoms, 84 k-points): 49 s on 16 vCPUs (Intel Xeon)."]}}